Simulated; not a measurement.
{"formula": "MgAl2C2", "space_group": "P-3m1", "property": "electric field gradients and quadrupole couplings", "method": {"name": "r²SCAN", "program": "dft", "known_error": "In our tests on 74 crystals, 83 quadrupole couplings of various elements lay typically 10% from the measured ones, and within 25% four times in five, though small ones can be far off."}, "notes": ["The gradients are for atoms at rest. Vzz is the tensor's principal value of largest size. A coupling is the size of eQVzz/h, for the isotope's tabulated quadrupole moment Q (Stone, IAEA, INDC(NDS)-0833, 2021).", "The remaining notes are on the crystal's structure and ground state.", "The gap in r²SCAN is typically 20 to 30% too narrow, by our tests."], "values": {"sites": {"Mg": {"Vzz_1e21_V_per_m2": -0.3, "asymmetry": 0.0, "isotope": "25Mg", "quadrupole_coupling_size_MHz": 1.46, "highest_NQR_line_MHz": 0.439}, "Al": {"Vzz_1e21_V_per_m2": 2.51, "asymmetry": 0.0, "Vzz_axis": "along c (towards a neighbouring C)", "isotope": "27Al", "quadrupole_coupling_size_MHz": 8.89, "highest_NQR_line_MHz": 2.67}, "C": {"Vzz_1e21_V_per_m2": 0.87, "asymmetry": 0.0}}}, "structure": {"cell": {"a": 3.373, "c": 5.784}, "sites": [["Mg", "1a", 0, 0, 0], ["Al", "2d", "1/3", "2/3", 0.3505], ["C", "2d", "1/3", "2/3", 0.7296]], "relaxed_in": "r²SCAN", "starting_structure": "a measured one from the Crystallography Open Database"}, "ground_state": {"method": "r²SCAN", "program": "dft", "energy_above_hull_meV_per_atom": 0, "magnetic_order": "none"}, "notes_on_the_results": {"notes": ["By Löwdin's projections, Al's p orbital along the axis of Vzz holds 0.59 electrons, and the two across it 0.58 each on average. These counts move charge from anions to cations, so they compare only between sites with like neighbours, and to about 0.03 electron. So small an imbalance says little about the gradient."]}, "run_times": {"this_property": ["r²SCAN single point with electric field gradients (5 atoms, 847 k-points): 3 s on 4 vCPUs (Intel Xeon).", "r²SCAN single point (5 atoms, 847 k-points): 5 s on 4 vCPUs (Intel Xeon).", "Together these used 32 vCPU-seconds."]}}